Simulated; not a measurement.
{"material": "amorphous Ti₃₆Zr₂₇Ta₂₄Al₁₃ oxide", "family": "amorphous high-κ oxides", "design": {"base": "Ti", "second": "Zr", "second_percent": 27, "third": "Al", "third_percent": 13, "fourth": "Ta", "fourth_percent": 24, "nitrogen": 0}, "nominal_atomic_percent": {"Al": 4.26, "O": 67.27, "Ta": 7.86, "Ti": 11.78, "Zr": 8.84}, "method": "The learned potential PET-MAD-S 1.6 cooled 6 melts of about 100 atoms (starting temperature 3700 to 4300 K) at 82 to 94 K/ps, with its pressure corrected to DFT's, to 45% of their starting temperature, and then to 300 K in a few ps. r²SCAN+rVV10 then relaxed each glass's atoms and volume at 0 K. Springs kept the hot anions from pairing. So fast a quench leaves more disorder than a real glass has, and the composition may really crystallise or unmix. VASP then calculated the cells in r²SCAN+rVV10 at one k-point, without spin. A cell counts as relaxed if no force is over 0.15 eV/Å. A learned potential proposes how the ions follow a strain or a field, and directions in which it slides are pinned. That can leave one cell's modulus a fifth too high. The moduli are Voigt's averages, an upper bound. Neighbours are counted within 1.32 times the cation's usual distance to its three nearest anions, and their means are over the cations. The mean bond length averages each kind of bond's median. The formation energy is from the elements' crystals and molecules, whose runs had their own cutoff and k-meshes, with no correction. The electrons' responses are plain r²SCAN's. The spectrum is of independent electrons on a finer mesh, with the empty bands raised by HSE06's shift. Tauc's line is fitted where α is 30,000 to 200,000 per cm, and no gap is given where it ends well below the cells' lowest transitions. The index is at 633 nm, from ε∞ in a finite field, with that spectrum's dispersion.", "check_against_measurements": {"summary": "Against measurements on dense films and bulk glasses of oxides and oxynitrides, this method's mean error, and its root-mean-square error in a change, were: density 1% low and 5% (45 cases); Young's modulus 18% low and 21% (29 cases); index 1% high and 3% (34 cases); dielectric constant κ 3% low and 37% (76 cases); Tauc gap 13% low and 23% (31 cases, and 1 with no value). Over amorphous materials of all sorts, they were 1% high and 2% for 50 bond lengths, and 1% high and 13% for 53 coordination numbers. No formation energy or thermal conductivity was compared.", "properties": {"density": {"bar": "met", "least_change_taken_as_resolved": "12%"}, "Young's modulus": {"bar": "missed, with an error in a change of 21% (23% among films), against a bar of 11% and 64% for predicting no change", "least_change_taken_as_resolved": "26%"}, "refractive index": {"bar": "missed, with an error in a change of 4.1% among films, against a bar of 3.5% and 19% for predicting no change", "least_change_taken_as_resolved": "7%"}, "dielectric constant κ": {"bar": "missed, with an error in a change of 37% (45% among films), against a bar of 15% and 90% for predicting no change", "least_change_taken_as_resolved": "57%"}, "Tauc gap": {"bar": "missed, with an error in a change of 23%, against a bar of 9% and 39% for predicting no change", "least_change_taken_as_resolved": "26%"}, "mean bond length": {"bar": "missed, with an error in a change of 2.7% among films, against a bar of 2% and 22% for predicting no change", "least_change_taken_as_resolved": "4%"}, "mean coordination number": {"bar": "missed, with an error in a change of 13% (15% among films), against a bar of 10% and 69% for predicting no change", "least_change_taken_as_resolved": "17%"}}}, "density_g_per_cm3": {"mean": 5.43, "standard_error": 0.053, "cells": 6}, "youngs_modulus_gpa": {"mean": 117.526, "standard_error": 5.925, "cells": 6}, "refractive_index": {"mean": 2.178, "standard_error": 0.013, "cells": 4}, "static_dielectric_constant": {"mean": 20.662, "standard_error": 1.352, "cells": 4}, "tauc_gap_ev": {"mean": 4.302, "standard_error": 0.055, "cells": 4}, "mean_coordination": {"mean": 5.745, "standard_error": 0.056, "cells": 6}, "mean_bond_length_angstrom": {"mean": 1.993, "standard_error": 0.004, "cells": 6}, "formation_energy_ev_per_atom": {"mean": -3.308, "standard_error": 0.008, "cells": 6}, "reuss_lower_bound_on_youngs_modulus_gpa": 104.872, "neighbours": {"Al": {"O": {"number": 4.88, "median_distance_angstrom": 1.825}}, "O": {"Al": {"number": 0.303, "median_distance_angstrom": 1.825}, "Ta": {"number": 0.692, "median_distance_angstrom": 1.993}, "Ti": {"number": 0.938, "median_distance_angstrom": 1.918}, "Zr": {"number": 0.861, "median_distance_angstrom": 2.133}}, "Ta": {"O": {"number": 5.936, "median_distance_angstrom": 1.993}}, "Ti": {"O": {"number": 5.324, "median_distance_angstrom": 1.918}}, "Zr": {"O": {"number": 6.547, "median_distance_angstrom": 2.133}}}, "spectrum": {"note": "Near and below the gap it includes the defect states that so fast a quench leaves.", "photon_energy_ev": [3.3, 3.8, 4.3, 4.8, 5.3, 5.8, 6.3, 6.8, 7.3], "epsilon_2": [0.0, 0.0, 0.042, 0.572, 2.16, 3.89, 4.764, 5.097, 5.264]}, "notes_on_the_results": {"remarks": ["HSE06's highest filled and lowest empty levels at Γ, which may be a defect's, lie 4.38, 4.28, 4.14, 4.04 eV apart in the cells. It puts the six levels on each side of the gap 1.19 eV further apart, on average, than r²SCAN does.", "Tauc's line is fitted to the cells' mean r²SCAN spectrum of independent electrons, raised by that much, where α is 30,000 to 200,000 cm⁻¹. α first reaches 10,000 cm⁻¹ at 4.45 eV and 100,000 cm⁻¹ at 5.00 eV.", "The cells' own indices are 2.146, 2.179, 2.173, 2.212, and those cells' mean density is 5.387 g/cm³."]}, "run_times": ["melt and quench on the learned potential PET-MAD-S 1.6 (with VASP's single points, to correct its pressure), 6 runs (98 to 101 atoms): 6,757 to 7,482 s each on 4 vCPUs (AMD EPYC).", "r²SCAN+rVV10 relaxation in VASP, 6 runs (98 to 101 atoms): 477 to 7,625 s each on 16 vCPUs (AMD EPYC).", "r²SCAN response to a field in VASP, 4 runs (100 to 101 atoms): 2,042 to 2,619 s each on 16 vCPUs (AMD EPYC).", "r²SCAN+rVV10 force constants in VASP, 4 runs (100 to 101 atoms): 539 to 791 s each on 16 vCPUs (AMD EPYC).", "r²SCAN+rVV10 elastic constants in VASP, 6 runs (98 to 101 atoms): 973 to 1,561 s each on 16 vCPUs (AMD EPYC, Intel Xeon).", "HSE06 levels in VASP, 4 runs (100 to 101 atoms): 219 to 470 s each on 16 vCPUs (AMD EPYC).", "r²SCAN optical spectrum in VASP, 4 runs (100 to 101 atoms): 872 to 1,136 s each on 16 vCPUs (AMD EPYC)."]}